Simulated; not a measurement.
{"formula": "K2AcNpO6", "space_group": "P2_1/c", "property": "orbital make-up of the electronic states", "method": {"name": "r²SCAN, with Löwdin's projections of the states", "program": "our DFT code", "known_error": "In our tests on 61 crystals, our DFT code and VASP agreed within 0.05 eV on a centre and 1 point on a share nine times in ten, but another choice of orbitals often changes a share by 10 to 60% of itself, and typically moves a centre by 0.1 eV, or by 0.3 for an early metal's d and 0.7 for a metal's p."}, "notes": ["Our DFT code projects the states on free atoms' orbitals, made orthogonal by Löwdin's method, and our own script averages over energy, so counts and shares are approximate.", "A shell's centre is the mean energy of the middle 80% of its filled states, over all its element's atoms, and its marks are the means around their 10% and 90% points. Its count includes its share of the bonds, so a formally empty shell has one too.", "What a shell has below the lowest energy that is counted, as in the 2s bands of N, O and F, is left out, so its count can be short.", "Energies are from the valence-band top, and states are counted down to −12 eV, or −17 for K 3p. A shell may have gaps between its marks, so its centre is a mean and needn't be a level. Weight in a distant band can pull a mark far out, and the centre too.", "In reality the 5f states of Np are much changed by spin–orbit coupling and by correlation, which are left out, so their figures are only a rough guide.", "The shares of the highest filled and the lowest empty state are means over any states that are degenerate with them. Those within 0.3 eV can differ, since a flatter band nearby can outweigh that state.", "The rest of the states lies in shells that aren't named, such as most elements' outer s, or in no orbital, as between the atoms. Most metals' empty p shells aren't projected on, so their neighbours' counts and shares take in part of that weight.", "The d shells of Ac and Np are wide enough to take in part of the neighbours' states, so their weight in the filled states can be too high.", "The f shell of Ac is empty in the free atom, so its count is mixed in from other states, and its weight in the filled states depends much on the projection.", "The remaining notes are on the crystal's structure and ground state.", "Where empty 5f levels set the gap, that in r²SCAN can be far narrower than a hybrid functional's, and we haven't tested it against measurement.", "With spin–orbit coupling a gap in r²SCAN is usually too narrow, so it needn't be nearer the real one than the gap without."], "structure": {"cell": {"a": 6.25, "b": 6.258, "c": 10.816, "beta": 125.13}, "sites": [["K", "4e", 0.2542, 0.0201, 0.7504], ["Ac", "2a", 0, 0, 0], ["Np", "2d", 0.5, 0, 0.5], ["O", "4e", 0.2148, 0.013, 0.2762], ["O", "4e", 0.2759, 0.6935, 0.0307], ["O", "4e", 0.3423, 0.2435, 0.033]], "relaxed_in": "r²SCAN", "starting_structure": "a calculated one from the Alexandria database"}, "values": {"filled_shells": {"K 3p": {"electrons_per_atom": 5.9, "centre_eV": -12.06, "lower_mark_eV": -12.2, "upper_mark_eV": -11.9}, "Ac 6d": {"electrons_per_atom": 1.1, "centre_eV": -2.3, "lower_mark_eV": -3.5, "upper_mark_eV": -0.7}, "Ac 5f": {"electrons_per_atom": 0.5, "centre_eV": -1.7, "lower_mark_eV": -3.8, "upper_mark_eV": -0.4}, "Np 6d": {"electrons_per_atom": 1.8, "centre_eV": -3.01, "lower_mark_eV": -3.4, "upper_mark_eV": -2.6}, "Np 5f": {"electrons_per_atom": 3.5, "centre_eV": -1.97, "lower_mark_eV": -2.6, "upper_mark_eV": -0.5}, "O 2p": {"electrons_per_atom": 4.6, "centre_eV": -1.8, "lower_mark_eV": -3.2, "upper_mark_eV": -0.4}}, "shares_within_0.3_eV_of_the_valence_band_top_percent": {"O 2p": 77, "Np 5f": 11, "Ac 6d": 1, "Ac 5f": 1, "the rest": 10}, "shares_within_0.3_eV_of_the_conduction_band_bottom_percent": {"Np 5f": 100}, "shares_of_the_highest_filled_state_percent": {"O 2p": 77, "Np 5f": 11, "the rest": 11}, "shares_of_the_lowest_empty_state_percent": {"Np 5f": 100}}, "ground_state": {"method": "r²SCAN", "program": "our DFT code", "energy_above_hull_meV_per_atom": 27, "magnetic_order": "none"}, "notes_on_the_results": {"notes": ["The highest energy at which K 3p holds most of the states is −11.98 eV, with no empty range between that and the next filled states."]}, "run_times": {"this_property": ["Our DFT code, r²SCAN single point with density of states (20 atoms, 48 k-points, 567-point k-mesh for the density of states): 86 s on 16 vCPUs (Intel Xeon)."]}}